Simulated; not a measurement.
{"formula": "Eu4Ir", "space_group": "I4_1/amd", "property": "Bader charges", "method": {"name": "r²SCAN, with Bader's analysis of the density", "program": "our DFT code", "known_error": "In our tests on over 100 crystals, our DFT code's and VASP's mean charges of an element differed by 0.01 e in the median, and by about 0.3 e at most, in perchlorates, where our DFT code's match a calculation with all the electrons."}, "notes": ["A Bader charge is not an oxidation state: in a salt it's usually smaller, and in an alloy it also counts how the atoms share the space.", "Our own script averages the atoms' charges, and gives any maximum of the density on a bond between two like atoms of a non-metal or metalloid to those atoms.", "Electrons between the atoms, as in an electride, count as an atom's unless the density has a maximum there.", "The values leave out spin–orbit coupling.", "The remaining notes are on the crystal's structure and ground state.", "r²SCAN puts Eu's filled 4f levels too high, which narrows the gap of a compound of divalent Eu or closes it, and its volume can be 5% too small.", "r²SCAN can choose the wrong magnetic order in a metal."], "caution": "The crystal's structure or ground state is in some doubt; see the notes after the results.", "values": {"mean_charges_e": {"Eu": 0.62, "Ir": -2.48}, "mean_basin_volumes_Å3": {"Eu": 33.2, "Ir": 40.4}}, "structure": {"origin_choice": 2, "cell": {"a": 9.083, "c": 8.394}, "sites": [["Eu", "16h", 0, 0.0567, 0.197], ["Ir", "4a", 0, 0.75, 0.125]], "relaxed_in": "r²SCAN", "starting_structure": "a measured one from the Crystallography Open Database"}, "ground_state": {"method": "r²SCAN", "program": "our DFT code", "energy_above_hull_meV_per_atom": 0, "magnetic_order": "ferromagnetic"}, "notes_on_the_results": {"notes": ["The remaining notes are on the crystal's structure and ground state.", "Its volume ends 7% smaller than in the measured structure from which it began, which is beyond the usual error.", "Spin–orbit coupling takes the ground state's density of states at the Fermi level from 0.90 to 1.35 per eV per atom. So large a change may come from a sharp peak, and is then unreliable."]}, "run_times": {"this_property": ["Our DFT code, r²SCAN single point with Bader charges (10 atoms, 256 k-points, spin-polarised): 49 s on 16 vCPUs (AMD EPYC)."]}}